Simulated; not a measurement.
{"formula": "HgNb2O6", "space_group": "C2/m", "property": "Bader charges", "method": {"name": "r²SCAN, with Bader's analysis of the density", "program": "our DFT code", "known_error": "In our tests on over 100 crystals, our DFT code's and VASP's mean charges of an element differed by 0.01 e in the median, and by about 0.3 e at most, in perchlorates, where our DFT code's match a calculation with all the electrons."}, "notes": ["Sites are numbered by element in the order of the structure's list, and are given only where an element's atoms differ by 0.05 e or more.", "A Bader charge is not an oxidation state: in a salt it's usually smaller, and in an alloy it also counts how the atoms share the space.", "Our own script averages the atoms' charges, and gives any maximum of the density on a bond between two like atoms of a non-metal or metalloid to those atoms.", "The values leave out spin–orbit coupling.", "The remaining notes are on the crystal's structure and ground state.", "The gap in r²SCAN is typically 20 to 30% too narrow, by our tests."], "values": {"mean_charges_e": {"Hg": 1.22, "Nb": 2.81, "O": -1.14}, "charges_of_unlike_sites_e": {"O1": -1.13, "O2": -1.26, "O3": -1.03}, "mean_basin_volumes_Å3": {"Hg": 18.3, "Nb": 9.6, "O": 14.2}}, "structure": {"cell": {"a": 10.091, "b": 3.851, "c": 6.837, "beta": 112.45}, "sites": [["Hg", "2a", 0, 0, 0], ["Nb", "4i", 0.1799, 0, 0.6352], ["O", "4i", 0.0125, 0, 0.6949], ["O", "4i", 0.3035, 0, 0.4346], ["O", "4i", 0.3227, 0, 0.8866]], "relaxed_in": "r²SCAN", "starting_structure": "a calculated one from the Alexandria database"}, "ground_state": {"method": "r²SCAN", "program": "our DFT code", "energy_above_hull_meV_per_atom": 8, "magnetic_order": "none"}, "run_times": {"this_property": ["Our DFT code, r²SCAN single point with Bader charges (9 atoms, 384 k-points): 35 s on 4 vCPUs (Intel Xeon)."]}}